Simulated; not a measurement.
{"formula": "CaAg2SiSe4", "space_group": "I222", "property": "point defect", "of": {"defect": "Co on Ca's site"}, "method": {"name": "r²SCAN+rVV10 supercell at one k-point, searched from several starting structures in PBEsol, corrected for its size, and set against HSE06's band edges", "program": "VASP 6.6.1, with our DFT code for the band edges and the permittivity, and pydefect 0.10.1 for the correction", "known_error": "Twenty-nine levels of Ti to Cu, nearly all in tetrahedral semiconductors, were 0.2 eV from measured ones on average, but both in gaps of over 3.5 eV were 0.8 too high; formation energies were 0.5 eV off for Schottky and Frenkel pairs, nearly all in halides, and a like calculation of neutral oxygen vacancies was 0.8 eV off."}, "notes": ["Charges from +3 to −3 were calculated, in a supercell of 48 atoms whose images lie 10.4 Å apart. There, at one mean-value k-point, away from Γ, VASP relaxed 29 defect structures with PBEsol, and then, with r²SCAN+rVV10, the best at each charge that the defect held. A relaxation stops, often at its first step in the second functional, once it is predicted to gain under 4 meV more in the first or 8 meV in the second, and that gain is counted. One that runs out of steps may have up to 50 meV left. The size correction (after Kumagai and Oba) uses a static permittivity of 11.0 to 18.7 by axis.", "Only the nearest neighbours are listed, so longer bonds may be left out.", "The remaining notes are on the crystal's structure and ground state.", "r²SCAN+rVV10 puts Cu's and Ag's filled d levels too high, so such a compound's gap is typically 0.6 to 1.1 eV too narrow, and can close."], "caution": "Some of these results are doubtful; see the notes after them.", "values": {"stable_charges": null, "transition_levels": null, "formation_energy_with_fermi_level_at_valence_band_top_eV": null, "formation_energy_with_fermi_level_in_mid_gap_eV": null}, "structure": {"cell": {"a": 7.099, "b": 7.331, "c": 7.322}, "sites": [["Ag", "4g", 0, 0.2983, 0], ["Ca", "2b", 0.5, 0, 0], ["Si", "2c", 0, 0, 0.5], ["Se", "8k", 0.1851, 0.1773, 0.318]], "relaxed_in": "r²SCAN+rVV10", "starting_structure": "a calculated one, made by putting other elements into a structure from the Materials Project or the Crystallography Open Database and relaxing it with the learned potential PET-OMat"}, "ground_state": {"method": "r²SCAN+rVV10", "program": "our DFT code", "energy_above_hull_meV_per_atom": 42, "magnetic_order": "none"}, "notes_on_the_results": {"notes": ["The band edges are HSE06's, by our DFT code, 0.8 eV apart. Aligned by the mean electrostatic potential, HSE06's valence-band top lies 0.30 eV below r²SCAN+rVV10's, and its conduction-band bottom 0.18 eV above r²SCAN+rVV10's, whose gap is 0.32 eV with the supercell's settings. Unless it is said below, a deep level stays put while those edges move, so its depth changes by that edge's shift.", "The defect's levels aren't settled, since at a charge of +3, +1, −2 and −3 the whole cell rearranged. Started from the same rearrangement, the perfect supercell gains nothing that matters in PBEsol, so the rearrangement is the defect's own, and reaches too far for this cell.", "The study goes on without counting those runs of the defect, so none of the numbers below is settled. That leaves no calculated state at a charge of +3 and +1, though one there may be stable. It may lie far lower, so any formation energy below may be far too high, and any charge beyond those that were calculated is a guess. As the Fermi level rises through the gap, the defect's charge goes from 0 to −1. (0/−1) isn't settled: at a charge of 0, a further hole may well be held like the one before it, but this method can't show by how much. It isn't known whether the defect can turn positive.", "At a charge of −1, with two unpaired electrons and 96% of the atoms' spin on one Co, it has 4 Se at 2.49 to 2.62 Å, 1 Ag at 2.92 Å and 1 Si at 3.22 Å, where Ca had 8 Se at 3.02 to 3.48 Å and 2 Si at 3.67 Å (of which 1 Si is now 4.16 Å away and 4 Se are now 3.83 to 4.43 Å away), and lies 1.2 Å off the site.", "Formation energy, not settled: 0.35 eV with the Fermi level in mid-gap (0.73 eV or less at the valence-band top and −0.05 eV at the conduction-band bottom), under the conditions of growth that favour the defect most, with chemical potentials, counted from the elements at 0 K, of −0.29 eV for Co and −4.27 eV for Ca, in equilibrium with solid CaSe from the Materials Project, solid SiSe₂ (structure by analogy), solid CoSe₂ from the Materials Project and solid CoSi from the Materials Project. Where the energy is below zero, the defect would form until it had moved the Fermi level. These energies put the crystal 42 meV per atom above its competing phases of other formulas, so it is taken as level with them, which narrows the chemical potentials' range or fixes them.", "At a charge of +3, +1, −1, −2 and −3 at least one starting structure didn't settle, or rearranged the whole cell, and is left out. Where Co has a partly filled d or f shell, its levels are less sure, since r²SCAN misplaces such a shell.", "These further numbers aren't settled. A state at a charge of +3 isn't counted, since the whole cell rearranged, and some of the charge is in a band. States at a charge of +1, −2 and −3 aren't counted, since the whole cell rearranged. If they are counted, then by r²SCAN+rVV10's own states, at +3, +1, 0, −1, −2 and −3, (0/−1) lies 0.19 eV inside the valence band, the uncounted state at a charge of +3 misses being stable by 4.05 eV, the uncounted state at a charge of +1 misses being stable by 1.58 eV, the uncounted state at a charge of −2 misses being stable by 0.25 eV and the uncounted state at a charge of −3 misses being stable by 0.76 eV. A carrier in a wide orbital is counted from its band edge there, and moves with it from r²SCAN to HSE06. The energy of so spread a hole depends on the cell. At its one k-point, the perfect crystal's highest filled level lies 0.74 eV below the valence-band top."]}, "run_times": {"this_property": ["Our DFT code, r²SCAN single point, 2 runs (8 atoms): 9 s (4×4×4 k-mesh) and 13 s (192 k-points) on 4 vCPUs (AMD EPYC).", "Our DFT code, r²SCAN single point with band energies, 2 runs (8 atoms, 108 k-points): 13 s (bands at 8 k-points) and 32 s (bands at 102 k-points) on 4 vCPUs (AMD EPYC).", "Our DFT code, HSE06 single point, 2 runs (8 atoms, 96 k-points): 8.1 to 8.9 min each on 16 vCPUs.", "Our DFT code, r²SCAN single point with band energies (8 atoms, 108 k-points, bands at 4 k-points): 13 s on 4 vCPUs (AMD EPYC).", "Our DFT code, r²SCAN DFPT Γ-point phonons, permittivity and Born charges with their ground state (8 atoms, 108 k-points, 500-point k-mesh for the density and further k-points of its own for the field's response): 3.3 min on 4 vCPUs (AMD EPYC 9R45).", "pydefect, finite-size charge corrections, 32 runs: 2 to 3 s each on 4 vCPUs, summing to 71 s.", "Its runs, timed or not, include those on the perfect crystal, and any on an element, but not those behind its hull of competing phases."]}}